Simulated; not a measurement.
{"formula": "NiTiO3", "space_group": "P1", "property": "magnetic ground state among collinear orders", "method": {"name": "r²SCAN+U (U = 2.4 eV on Ni and 1.4 eV on Ti)", "program": "dft", "known_error": "On oxides and halides with a U in our tests, it told rightly whether a magnet has a net moment or is an antiferromagnet in 158 of 184, missed measured ordered moments by 0.3 μB on average, and gave an order to 10 of 11 that really have none. Its competing phases and elements may have used any of our builds. Put on one zero, their energies agreed within 0.13 meV per atom in nine of ten, but about one magnetic run in fifty ended in another state."}, "notes": ["The moments are spins alone, and a site's is that within a sphere whose radius is about 0.4 of its atom's shortest bond.", "A label such as Ni1 counts that element's sites, in the structure's order.", "In our tests on oxides of divalent Mn or Ni, the gap in r²SCAN with a U was mostly too narrow, by up to 1.8 eV."], "caution": "Some of these results are doubtful; see the notes after them.", "values": {"magnetic_order": "ferrimagnetic", "kind_of_order_is_decided_in_this_method": false, "net_moment_μB_per_formula_unit": 0.0, "site_moments_μB": {"Ni1": 1.69, "Ni2": 1.65, "Ni3": -1.67, "Ni4": 1.69, "Ni5": -1.67, "Ni6": -1.68, "Ti4": -0.03, "O2": 0.05, "O3": -0.03, "O4": 0.06, "O8": -0.05, "O9": 0.06, "O10": -0.05, "O11": 0.05, "O15": -0.04, "O17": -0.05}, "list_of_orders": [{"order": "spins opposed in none of the Ni3–Ni6 pairs at 2.91 Å, none of the Ni4–Ni5 pairs at 2.93 Å, none of the Ni1–Ni4 pairs at 2.94 Å, none of the Ni1–Ni6 pairs at 2.96 Å, all of the Ni2–Ni6 pairs at 3.40 Å and all of the Ni2–Ni3 pairs at 3.68 Å", "energy_meV_per_magnetic_atom": -3.1}, {"order": "spins opposed in none of the Ni3–Ni6 pairs at 2.91 Å, none of the Ni4–Ni5 pairs at 2.93 Å, none of the Ni1–Ni4 pairs at 2.94 Å, all of the Ni1–Ni6 pairs at 2.96 Å, all of the Ni2–Ni6 pairs at 3.40 Å and all of the Ni2–Ni3 pairs at 3.68 Å", "energy_meV_per_magnetic_atom": -2.9}, {"order": "the ground state's order (spins opposed in none of the Ni3–Ni6 pairs at 2.91 Å, all of the Ni4–Ni5 pairs at 2.93 Å, none of the Ni1–Ni4 pairs at 2.94 Å, all of the Ni1–Ni6 pairs at 2.96 Å, all of the Ni2–Ni6 pairs at 3.40 Å and all of the Ni2–Ni3 pairs at 3.68 Å)", "energy_meV_per_magnetic_atom": -2.9}, {"order": "spins opposed in all of the Ni3–Ni6 pairs at 2.91 Å, none of the Ni4–Ni5 pairs at 2.93 Å, none of the Ni1–Ni4 pairs at 2.94 Å, all of the Ni1–Ni6 pairs at 2.96 Å, none of the Ni2–Ni6 pairs at 3.40 Å and all of the Ni2–Ni3 pairs at 3.68 Å", "energy_meV_per_magnetic_atom": -2.3}, {"order": "parallel spins", "energy_meV_per_magnetic_atom": 0}]}, "measured": ["Measured on TiNiO3 (R-3): saturation moment per atom 0.446 μB (in a saturating field, 1.5 K, pulsed-field magnetisation)."], "structure": {"cell": {"a": 5.029, "b": 5.443, "c": 12.514, "alpha": 93.11, "beta": 90.22, "gamma": 117.32}, "sites": [["Ni", "1a", 0, 0, 0], ["Ni", "1a", 0.0042, 0.0003, 0.5001], ["Ni", "1a", 0.3437, 0.674, 0.6665], ["Ni", "1a", 0.6013, 0.2026, 0.0984], ["Ni", "1a", 0.6712, 0.3358, 0.33], ["Ni", "1a", 0.9374, 0.8776, 0.765], ["Ti", "1a", 0.2712, 0.5496, 0.9297], ["Ti", "1a", 0.2888, 0.5493, 0.4393], ["Ti", "1a", 0.3326, 0.6531, 0.1654], ["Ti", "1a", 0.6344, 0.2155, 0.5973], ["Ti", "1a", 0.6564, 0.3224, 0.8331], ["Ti", "1a", 0.9469, 0.8902, 0.2668], ["O", "1a", 0.0111, 0.6952, 0.9], ["O", "1a", 0.0513, 0.3818, 0.0715], ["O", "1a", 0.125, 0.6103, 0.2994], ["O", "1a", 0.1589, 0.9284, 0.1404], ["O", "1a", 0.2265, 0.1659, 0.3579], ["O", "1a", 0.28, 0.8314, 0.5239], ["O", "1a", 0.3618, 0.3728, 0.5619], ["O", "1a", 0.3821, 0.0587, 0.7346], ["O", "1a", 0.4411, 0.271, 0.9592], ["O", "1a", 0.4935, 0.6026, 0.8071], ["O", "1a", 0.5501, 0.8196, 0.0302], ["O", "1a", 0.5973, 0.5128, 0.1959], ["O", "1a", 0.6843, 0.0292, 0.2325], ["O", "1a", 0.6874, 0.7033, 0.3975], ["O", "1a", 0.7742, 0.9524, 0.6333], ["O", "1a", 0.8425, 0.2877, 0.469], ["O", "1a", 0.8912, 0.4944, 0.6949], ["O", "1a", 0.9235, 0.1824, 0.8672]], "relaxed_in": "r²SCAN+U (U = 2.4 eV on Ni and 1.4 eV on Ti)", "starting_structure": "a calculated one from the Alexandria database"}, "ground_state": {"method": "r²SCAN+U", "program": "dft", "energy_above_hull_meV_per_atom": 16}, "notes_on_the_results": {"notes": ["By their coarse meshes of k-points, the list's energies can be several meV off.", "The crystal lies 16 meV per atom above another structure of this formula, a measured one (COD 9007389) in space group R-3.", "The magnetic order is undecided, since the lowest states are too close to rank with confidence. One of them has a net moment of 0.7 μB per formula unit, and the values are for another. Its opposed Ni moments are equal, as in an antiferromagnet, and it counts as ferrimagnetic only because no symmetry relates their sites. Spins are parallel out to 2.91 Å, and opposed in all of the Ni4–Ni5 pairs at 2.93 Å and in none of the Ni1–Ni4 pairs at 2.94 Å.", "No state is clearly lower than this one, of those found from 48 collinear starts. The list's distances and energies, per Ni, are from rougher runs with fewer k-points, on the structure relaxed from parallel spins. With the full k-points, and relaxed only where that promised a gain, this state lies 2.9 meV per Ni below parallel spins. Relaxing this order promised next to no gain, so its structure is the one to which the parallel start relaxed. The list leaves out further states, from −2.8 up."]}}